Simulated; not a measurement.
{"formula": "V6ReOs", "space_group": "P4/mmm", "property": "optical response and colour of a metal", "method": {"name": "r²SCAN", "program": "dft", "known_error": "In our tests on 21 metals, its reflectance near 633 nm missed the measured one by 4 percentage points in the median, but by 19 to 28 in copper, TiN and AuAl₂, and in an earlier test by 38 in VN."}, "notes": ["The spectrum is that of independent particles, without local fields or spin–orbit coupling. The free electrons' damping isn't calculated, but taken as 0.1 eV. The transitions between bands are smeared by 0.1 eV, and their lifetimes, which would smooth peaks and dips, are left out.", "A reflectance is a flat surface's at normal incidence, and the colour is that of its mirror reflection in daylight. They and ε are means over polarisations. The film is free-standing and has that mean ε, and the sunlight is AM1.5G. The sphere is far smaller than the wavelength, and a value for a range is a mean over photon energy. The dip is the lowest clear local minimum from 390 to 750 nm, and its place is only rough.", "The lowest plasmon is taken as the first energy at which ε₁ rises through zero with an ε₂ under 2, or under 5 if that zero is sharp. The strongest peak of energy loss can lie far higher. Over 8 eV ε₁ often grazes zero, so the plasmon can be many eV wide, and another zero could have counted. Its energy hasn't been tested against measurement."], "values": {"unscreened_plasma_energy_of_free_electrons_eV": 6.37, "polarisation_of_plasmon_and_onset": "none, as they are those of the mean ε", "lowest_plasmon_eV": 11.03, "interband_onset_eV": null, "reflectance_percent": {"450 nm": 53, "550 nm": 57, "633 nm": 57, "650 nm": 58}, "permittivity_at_633_nm": {"ε1": 1.2, "ε2": 26}, "dip_in_reflectance": {"wavelength_nm": 440, "reflectance_percent": 53}, "interband_ε2": {"0.5 eV": 59, "0.75 eV": 32, "1 eV": 38, "1.25 eV": 38, "1.5 eV": 29, "2 eV": 26, "3 eV": 25, "5 eV": 14}, "colour_CIELAB": {"L*": 80, "a*": -1, "b*": 3, "C*": 3}, "sunlight_absorbed_by_an_opaque_piece_percent": 37, "daylight_through_a_10_nm_film_percent": 17, "width_of_hyperbolic_range_eV": 0.0, "absorption_of_a_small_sphere_in_water_um2_per_um3": {"400 to 700 nm": 9.9, "700 to 1350 nm": 4.2}, "mean_interband_ε2_from_800_to_2500_nm": 36}, "structure": {"cell": {"a": 4.225, "c": 5.981}, "sites": [["V", "1a", 0, 0, 0], ["V", "1d", 0.5, 0.5, 0.5], ["V", "4i", 0, 0.5, 0.2496], ["Re", "1b", 0, 0, 0.5], ["Os", "1c", 0.5, 0.5, 0]], "relaxed_in": "r²SCAN", "starting_structure": "a calculated one from the Open Quantum Materials Database"}, "ground_state": {"method": "r²SCAN", "program": "dft", "energy_above_hull_meV_per_atom": 5, "magnetic_order": "none"}, "notes_on_the_results": {"notes": ["The free electrons' plasma energy is 6.37 eV (6.3 across c and 6.5 along c). The mean ε₁ first rises through zero at 1.88 eV, but with an ε₂ of 27 that is too damped to count as a plasmon. The lowest zero that is sharp, or has little loss, is the plasmon at 11.03 eV.", "Up to 8 eV, the mean ε₂ of the transitions between bands has a local peak of 28 at 3.5 eV. It is already over 1 at 0.3 eV, the lowest energy that is looked at, so no onset is given. A clear window, in which it stays under 1 just above the plasmon, is looked for only where the plasmon lies under 5 eV.", "The absorption of a small sphere of it in water has no strong, clear peak between 0.5 and 5 eV, but rises to 33 μm² per μm³ by 5 eV. The sphere's plasmon needs ε₁ near −3.5 and a small ε₂."]}, "run_times": {"this_property": ["r²SCAN single point with independent-particle optics (8 atoms, 500 k-points, 130 bands, k·p interpolation between the k-points): 1.9 min on 4 vCPUs (Intel Xeon)."]}}